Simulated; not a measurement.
{"series": "Ta on C's site in different crystals, at a charge of +1, as a scatterer of heat", "what_changes": "the host, in order of its own conductivity", "about": "These values are gathered from the members' own records, and the series may have further members that aren't given here. A pair of members is compared in the methods that have both. The methods disagree on it if two put it in opposite orders, each by more than any stated margin, and it's otherwise too close to tell if one is within that margin. Signs are counted likewise. A percentage is null where the mean size is within the margin. Agreement between methods doesn't show that they're right.", "quantities": [{"quantity": "the thermal resistivity that 1e20 defects per cm³ add at 300 K, in m K/kW", "methods_and_checks": ["Each value is from VASP's force constants in that method, our T-matrix for one defect, and phono3py's Boltzmann equation, with our own sum over the three lowest branches. HSE06 and PBEsol take part of their force constants from r²SCAN, so the three aren't independent. Scattering by free carriers is left out, and for dopants that give them the measured added resistivity is typically four times r²SCAN's. For other impurities r²SCAN's is typically off by a factor of 1.6, either way. Both missed our pass mark of 1.5. Defects nearly always lower the conductivity, so the tally of signs says little here."], "members": [{"member": "4H-SiC", "note": "It's at 2a (0, 0, 0.1874). In r²SCAN the guest has moved 0.9 Å off the site of the C that it replaces, so it isn't a plain substitution.", "r²SCAN": 8.51, "HSE06": 8.4, "PBEsol": 8.89}, {"member": "3C-SiC", "note": "In r²SCAN the guest has moved 1.0 Å off the site of the C that it replaces, so it isn't a plain substitution.", "r²SCAN": 6.98, "HSE06": 6.96, "PBEsol": 7.47}], "agreement": {"all methods": {"on_each_member's_sign": {"agree": 2, "disagree": 0}, "on_each_pair's_order": {"agree": 1, "disagree": 0}}, "HSE06 against r²SCAN": {"on_each_member's_sign": {"agree": 2, "disagree": 0}, "on_each_pair's_order": {"agree": 1, "disagree": 0}, "mean_difference": -0.065, "mean_absolute_difference_as_percent_of_the_mean_size": 0.8, "mean_absolute_difference_in_changes_between_members_as_percent_of_their_mean_size": 5.9}, "PBEsol against r²SCAN": {"on_each_member's_sign": {"agree": 2, "disagree": 0}, "on_each_pair's_order": {"agree": 1, "disagree": 0}, "mean_difference": 0.435, "mean_absolute_difference_as_percent_of_the_mean_size": 5.6, "mean_absolute_difference_in_changes_between_members_as_percent_of_their_mean_size": 7.2}}}, {"quantity": "the fall in the conductivity, as a mean over directions, at 300 K with 1e20 defects per cm³, in per cent", "methods_and_checks": ["Each value is from VASP's force constants in that method, our T-matrix for one defect, and phono3py's Boltzmann equation, with our own sum over the three lowest branches. HSE06 and PBEsol take part of their force constants from r²SCAN, so the three aren't independent. Scattering by free carriers is left out, and for dopants that give them the measured added resistivity is typically four times r²SCAN's. For other impurities r²SCAN's is typically off by a factor of 1.6, either way. Both missed our pass mark of 1.5. Defects nearly always lower the conductivity, so the tally of signs says little here."], "members": [{"member": "4H-SiC", "note": "It's at 2a (0, 0, 0.1874). In r²SCAN the guest has moved 0.9 Å off the site of the C that it replaces, so it isn't a plain substitution.", "r²SCAN": 77.8, "HSE06": 79.2, "PBEsol": 78.7}, {"member": "3C-SiC", "note": "In r²SCAN the guest has moved 1.0 Å off the site of the C that it replaces, so it isn't a plain substitution.", "r²SCAN": 76.9, "HSE06": 78.2, "PBEsol": 77.6}], "agreement": {"margin": 1.0, "all methods": {"on_each_member's_sign": {"agree": 2, "disagree": 0}, "on_each_pair's_order": {"agree": 0, "disagree": 0, "too_close_to_tell": 1}}, "HSE06 against r²SCAN": {"on_each_member's_sign": {"agree": 2, "disagree": 0}, "on_each_pair's_order": {"agree": 0, "disagree": 0, "too_close_to_tell": 1}, "mean_difference": 1.35, "mean_absolute_difference_as_percent_of_the_mean_size": 1.7, "mean_absolute_difference_in_changes_between_members_as_percent_of_their_mean_size": null}, "PBEsol against r²SCAN": {"on_each_member's_sign": {"agree": 2, "disagree": 0}, "on_each_pair's_order": {"agree": 0, "disagree": 0, "too_close_to_tell": 1}, "mean_difference": 0.8, "mean_absolute_difference_as_percent_of_the_mean_size": 1.0, "mean_absolute_difference_in_changes_between_members_as_percent_of_their_mean_size": null}}}, {"quantity": "the guest's mean stiffness against being moved alone, as a change in per cent from that of the atom that it replaces", "methods_and_checks": ["Each value is from VASP's force constants in that method, our T-matrix for one defect, and phono3py's Boltzmann equation, with our own sum over the three lowest branches. HSE06 and PBEsol take part of their force constants from r²SCAN, so the three aren't independent. Scattering by free carriers is left out, and for dopants that give them the measured added resistivity is typically four times r²SCAN's. For other impurities r²SCAN's is typically off by a factor of 1.6, either way. Both missed our pass mark of 1.5."], "members": [{"member": "4H-SiC", "note": "It's at 2a (0, 0, 0.1874). In r²SCAN the guest has moved 0.9 Å off the site of the C that it replaces, so it isn't a plain substitution.", "r²SCAN": 23.0, "HSE06": 21.0, "PBEsol": 20.0}, {"member": "3C-SiC", "note": "In r²SCAN the guest has moved 1.0 Å off the site of the C that it replaces, so it isn't a plain substitution.", "r²SCAN": 19.0, "HSE06": 17.0, "PBEsol": 15.0}], "agreement": {"margin": 2.0, "all methods": {"on_each_member's_sign": {"agree": 2, "disagree": 0}, "on_each_pair's_order": {"agree": 1, "disagree": 0}}, "HSE06 against r²SCAN": {"on_each_member's_sign": {"agree": 2, "disagree": 0}, "on_each_pair's_order": {"agree": 1, "disagree": 0}, "mean_difference": -2.0, "mean_absolute_difference_as_percent_of_the_mean_size": 9.5, "mean_absolute_difference_in_changes_between_members_as_percent_of_their_mean_size": 0.0}, "PBEsol against r²SCAN": {"on_each_member's_sign": {"agree": 2, "disagree": 0}, "on_each_pair's_order": {"agree": 1, "disagree": 0}, "mean_difference": -3.5, "mean_absolute_difference_as_percent_of_the_mean_size": 16.7, "mean_absolute_difference_in_changes_between_members_as_percent_of_their_mean_size": 25.0}}}]}